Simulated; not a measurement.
{"formula": "PdTaF6", "space_group": "I4/mmm", "property": "lattice thermal conductivity", "of": {"temperature_K": 300}, "method": {"name": "harmonic phonons by finite displacements in r²SCAN", "program": "Our DFT code for the forces and phonopy 4.13 for the interpolation, with our own scripts for the force constants and sums", "known_error": "In our tests of r²SCAN, 11 of 136 crystals with a measured structure had an imaginary mode, and in 7 crystals whose lowest mode was at 20i to 73i cm⁻¹, VASP's lay within 9 cm⁻¹ of it."}, "notes": ["Wavevectors q are in the reciprocal axes of the conventional cell.", "The values leave out spin–orbit coupling.", "The remaining notes are on the crystal's structure and ground state.", "r²SCAN can choose the wrong magnetic order, or give one to a crystal that really has none."], "caution": "Some of these results are doubtful; see the notes after them.", "values": {"conductivity_W_per_m_K": null}, "structure": {"cell": {"a": 6.246, "c": 8.263}, "sites": [["Pd", "2a", 0, 0, 0], ["Ta", "2b", 0, 0, 0.5], ["F", "4e", 0, 0, 0.2676], ["F", "8h", 0.2848, 0.2848, 0]], "relaxed_in": "r²SCAN", "starting_structure": "a calculated one from the Alexandria database"}, "ground_state": {"method": "r²SCAN", "program": "our DFT code", "energy_above_hull_meV_per_atom": 103, "magnetic_order": "ferromagnetic", "kind_of_order_is_decided_in_this_method": false}, "notes_on_the_results": {"notes": ["No conductivity was calculated, since the Boltzmann equation needs every phonon to be real.", "There are imaginary modes at 4 of the 4 wavevectors that were calculated. The lowest calculated mode is 39i cm⁻¹ at q = (1/2, 0, 1/2). It has 55% of its kinetic energy on Ta and 45% on F, and moves the atoms mostly perpendicular to c. F moves furthest. So the crystal would distort at 0 K, unless zero-point motion prevents it. Heat can make such a structure stable, which harmonic phonons can't show.", "The remaining notes are on the crystal's structure and ground state.", "The crystal's relaxation began in space group Fm-3m with 8 atoms in the primitive cell, and didn't keep that symmetry.", "The magnetic order is undecided, since the lowest states are too close to rank with confidence.", "The gap depends on the order: in r²SCAN and on the same k-points, another state, with opposed spins and no net moment, has a gap that is 0.06 eV wider.", "Without a U, the gap in r²SCAN of a compound with moments on an open d shell can be several times too narrow."]}, "run_times": {"this_property": ["Our DFT code, r²SCAN single point (8 atoms, 8×8×8 k-mesh, spin-polarised): 25 s on 4 vCPUs (AMD EPYC).", "Our DFT code, r²SCAN single point, 24 runs (spin-polarised): from 26 s (8 atoms, 8×8×8 k-mesh) to 68 s (16 atoms, 256 k-points) on 16 vCPUs (AMD EPYC), summing to 20 min.", "Our DFT code, PBEsol+U single point, 4 runs (8 atoms, spin-polarised): from 3 s to 5 s (both of those: 3×3×3 k-mesh, light settings) on 4 vCPUs (AMD EPYC), summing to 18 s.", "Our DFT code, PBEsol+U search for the lowest filling of the orbitals, 2 runs (8 atoms, 16 k-points, spin-polarised, light settings): 2 to 9 s each on 4 vCPUs (AMD EPYC).", "Our DFT code, PBEsol+U relaxation, 2 runs (8 atoms, spin-polarised): 8 s (75 k-points, 6 steps) and 10 s (6×6×6 k-mesh, 2 steps) on 4 vCPUs (AMD EPYC).", "Our DFT code, PBEsol+U single point with band energies, 3 runs (8 atoms, 6×6×6 k-mesh, spin-polarised): from 9 s (bands at 29 k-points) to 12 s (bands at 59 k-points) on 4 vCPUs (AMD EPYC), summing to 31 s.", "Our DFT code, PBEsol+U DFPT permittivity and Born charges with their ground state (8 atoms, 5×5×5 k-mesh, further k-points of its own for the field's response, spin-polarised): 14 s on 16 vCPUs (AMD EPYC).", "phonopy, phonon spectrum and thermal properties from given force constants (8 atoms): 3 s on 4 vCPUs (AMD EPYC).", "phonopy, phonon density of states from given force constants (8 atoms): 2 s on 4 vCPUs (AMD EPYC).", "Together these used 5.5 vCPU-hours."]}}